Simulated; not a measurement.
{"formula": "K2EuGeSe5", "space_group": "P2_1/c", "property": "magnetic ordering temperature, exchange couplings and magnons", "method": {"name": "r²SCAN+U (U = 5.4 eV on Eu) linear response, with a classical Monte Carlo", "program": "The DFT code and UppASD 6.0.2", "known_error": "It gave 0.5 to 2.9 times the measured one, and came within a quarter for none."}, "notes": ["These values belong to the calculated collinear order, which may well not be the real one, and another order would have others.", "The spins are turned slightly, with all the electrons free to relax, and the energy is mapped on E = −Σ J e·e over pairs of unit vectors, so a positive J favours parallel spins.", "The model leaves out anisotropy, which can hold a collinear order against a small gain.", "The Curie–Weiss temperature is much rougher than an ordering temperature, and can have the wrong sign where couplings compete.", "A coupling's neighbours are the number of such pairs that an atom of its first site has, on average.", "With the same couplings, quantum spins S would have mean-field and Curie–Weiss temperatures (S + 1)/S times as large as these classical ones.", "The model leaves out the spins' dipolar energy, which matters where they order at a few kelvin.", "With a U the couplings and magnons may still be too strong. Classical spins order too low, which can hide that in the temperature.", "The remaining notes are on the crystal's structure and ground state.", "r²SCAN can make the volume of a compound of divalent Eu 5% too small.", "r²SCAN puts europium's filled 4f states too high, so the real gap may be much wider than r²SCAN's.", "r²SCAN+rVV10 can choose the wrong magnetic order, or give one to a crystal that really has none."], "caution": "Some of these results are doubtful; see the notes after them.", "values": {"curie_temperature_K": null, "mean_field_temperature_K": null, "curie_weiss_temperature_K": -0.94, "model_keeps_the_order": false, "magnon_bandwidth_meV": null, "mean_spins_with_what_they_induce_μB": {"Eu": 7.0}, "chief_couplings": [{"pair": "Eu–Eu", "distance_Å": 4.42, "neighbours": 2, "J_meV": 0.07}, {"pair": "Eu–Eu", "distance_Å": 4.88, "neighbours": 1, "J_meV": 0.05}, {"pair": "Eu–Eu", "distance_Å": 5.59, "neighbours": 2, "J_meV": -0.25}, {"pair": "Eu–Eu", "distance_Å": 5.68, "neighbours": 1, "J_meV": 0.11}, {"pair": "Eu–Eu", "distance_Å": 9.89, "neighbours": 2, "J_meV": -0.02}]}, "structure": {"cell": {"a": 11.747, "b": 9.885, "c": 8.801, "beta": 90.51}, "sites": [["K", "4e", 0.0417, 0.2042, 0.0223], ["K", "4e", 0.1985, 0.5496, 0.8705], ["Eu", "4e", 0.4844, 0.2283, 0.1029], ["Ge", "4e", 0.2525, 0.0175, 0.7985], ["Se", "4e", 0.0687, 0.5123, 0.1979], ["Se", "4e", 0.2531, 0.6425, 0.5037], ["Se", "4e", 0.2894, 0.2425, 0.8662], ["Se", "4e", 0.4066, 0.537, 0.1355], ["Se", "4e", 0.4181, 0.5649, 0.67]], "relaxed_in": "r²SCAN+rVV10", "starting_structure": "a measured one from the Crystallography Open Database"}, "ground_state": {"method": "r²SCAN+rVV10", "program": "dft", "energy_above_hull_meV_per_atom": 17, "magnetic_order": "ferromagnetic", "kind_of_order_is_decided_in_this_method": false}, "notes_on_the_results": {"notes": ["Europium's couplings are weak, so they can be sensitive to the PAW data, to the U, and to the orbitals on which that acts, which here are orthogonalised pseudo-atomic ones.", "In this calculation it is an insulator.", "All of one atom's couplings add up to: Eu −0.24 meV. The model fades them out between 7 and 14 Å, and each sum is of the faded ones, though the chief couplings are given whole.", "Cooled in UppASD, the model ends in a spiral or canted state, 0.38 meV per spin below this order. In that state the Eu–Eu pairs at 4.42 Å that are parallel in this order have a mean cosine of −0.87, and the Eu–Eu pairs at 5.59 Å that are parallel in this order have a mean cosine of −0.99.", "In a classical Monte Carlo (UppASD) the cooled state orders at 0.13 K, against 2.0 K in mean field. Since that state isn't the collinear order that was calculated, neither of its temperatures is given as a value. Couplings from small turns may not hold so far from the calculated order, so they suggest only that turning some spins would lower it. In one direction its order has next to no stiffness, since its layers or chains are hardly coupled or since couplings cancel, and a lone layer or chain of such spins never quite orders. So the Monte Carlo's figure is only an estimate: the temperature at which the order spreads across the finite sample that was simulated, or across one of its layers. Whether and where the real crystal orders would depend on its anisotropy and on quantum fluctuations, which are left out.", "The response is on a k-mesh of 24 points, with a smearing of 0.05 eV.", "The remaining notes are on the crystal's structure and ground state.", "The magnetic order is undecided, since the lowest states are too close to rank with confidence."]}, "run_times": {"this_property": ["r²SCAN+U single point (36 atoms, 3×3×3 k-mesh, spin-polarised, light settings): 22 s on 16 vCPUs (AMD EPYC).", "r²SCAN+U single point with exchange couplings (36 atoms, 24 k-points, spin-polarised): 7.4 min on 16 vCPUs (Intel Xeon).", "UppASD, classical Heisenberg Monte Carlo temperature scan with the model's ground state (4 spins and 88 couplings per cell, supercells of some thousands of spins): 6.4 min on 2 vCPUs (AMD EPYC).", "Together these used 2.3 vCPU-hours."]}}